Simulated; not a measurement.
{"formula": "Mn2HfTaO8", "space_group": "Cmmm", "property": "electric field gradients and quadrupole couplings", "method": {"name": "r²SCAN+U (U = 1.7 eV on Mn)", "program": "dft", "known_error": "In our tests on 74 crystals, none a known magnet or with a U, 83 quadrupole couplings lay typically 10% from the measured ones, but small ones can be far off, and in four salts with nearly degenerate d orbitals Fe's Mössbauer splittings were mostly 1.6 to 3 times too large."}, "notes": ["The gradients are for atoms at rest. Vzz is the tensor's principal value of largest size. A coupling is the size of eQVzz/h, for the isotope's tabulated quadrupole moment Q (Stone, IAEA, INDC(NDS)-0833, 2021). A site's number counts its element's sites in the structure's order.", "Spin–orbit coupling is left out, which can move the gradients at and beside Hf and Ta. In our tests it moved some heavy elements' by next to nothing, and Bi's in Bi₂Se₃ by over half.", "The gradients are those of the magnetic state, whose order, uneven filling of the orbitals or slight distortion can give a site a gradient or an asymmetry that the structure's symmetry forbids. Where it makes a site's atoms differ, the largest is given. An NQR line leaves out the hyperfine field of that order, which would split it.", "The remaining notes are on the crystal's structure and ground state.", "r²SCAN+U can choose the wrong magnetic order, or give one to a crystal that really has none."], "caution": "Some of these results are doubtful; see the notes after them.", "values": {"sites": {"Mn": {"Vzz_1e21_V_per_m2": 4.46, "asymmetry": 0.7, "Vzz_axis": "along a", "isotope": "55Mn", "quadrupole_coupling_size_MHz": 35.6, "highest_NQR_line_MHz": 9.88}, "Hf": {"Vzz_1e21_V_per_m2": -13.6, "asymmetry": 0.81, "isotope": "177Hf", "quadrupole_coupling_size_MHz": 1109, "highest_NQR_line_MHz": 221}, "Ta": {"Vzz_1e21_V_per_m2": -15.8, "asymmetry": 0.94, "isotope": "181Ta", "quadrupole_coupling_size_MHz": 1208, "highest_NQR_line_MHz": 234}, "O1": {"Vzz_1e21_V_per_m2": -7.72, "asymmetry": 0.61, "isotope": "17O", "quadrupole_coupling_size_MHz": 4.78, "highest_NQR_line_MHz": 1.35}, "O2": {"Vzz_1e21_V_per_m2": -8.09, "asymmetry": 0.3, "isotope": "17O", "quadrupole_coupling_size_MHz": 5.01, "highest_NQR_line_MHz": 1.48}, "O3": {"Vzz_1e21_V_per_m2": 5.52, "asymmetry": 0.19, "isotope": "17O", "quadrupole_coupling_size_MHz": 3.42, "highest_NQR_line_MHz": 1.02}}}, "structure": {"cell": {"a": 6.535, "b": 6.656, "c": 6.093}, "sites": [["Mn", "4k", 0, 0, 0.2502], ["Hf", "2b", 0.5, 0, 0], ["Ta", "2c", 0.5, 0, 0.5], ["O", "4g", 0.1827, 0, 0], ["O", "4h", 0.1909, 0, 0.5], ["O", "8n", 0, 0.3025, 0.26]], "relaxed_in": "r²SCAN+U (U = 1.7 eV on Mn)", "starting_structure": "a calculated one from the Alexandria database"}, "ground_state": {"method": "r²SCAN+U", "program": "dft", "energy_above_hull_meV_per_atom": 71, "magnetic_order": "antiferromagnetic"}, "notes_on_the_results": {"notes": ["By Löwdin's projections, Mn's d orbitals hold 4.94 electrons, and dxy + dx²−y² − (dxz + dyz)/2 − dz² is +0.09, with z along the axis of Vzz. These counts move charge from anions to cations, so they compare only between sites with like neighbours, and to about 0.03 electron. A positive imbalance makes Vzz more positive, but uneven p orbitals, which aren't counted, often outweigh it.", "At Hf, Ta, O1, O2 and O3, a coarser mesh of k-points may change the gradient by up to a quarter, or by 0.04 × 10²¹ V/m² where it is small.", "Where the asymmetry is near 1, Vzz's sign and axis say little.", "The remaining notes are on the crystal's structure and ground state.", "The electrons with a U may settle in several states, and this is the lowest that a search found in this cell.", "The ground state's Fermi level lies about 0.7 eV above a gap of about 0.5 eV, with 2 electrons between them for every 24 atoms.", "The crystal comes out as a metal with its U, which suits insulators: a U favours moments, and an order of charges or orbitals that would open a gap can be missed."]}, "run_times": {"this_property": ["r²SCAN+U single point with electric field gradients, 2 runs (24 atoms, spin-polarised): 32 s (320 k-points) and 85 s (686 k-points) on 16 vCPUs (AMD EPYC).", "r²SCAN+U single point (24 atoms, 320 k-points, spin-polarised): 47 s on 16 vCPUs (AMD EPYC).", "Together these used 44 vCPU-minutes."]}}